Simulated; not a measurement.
{"formula": "C4H12N2NiO6S2", "space_group": "P2_1/c", "property": "electric field gradients and quadrupole couplings", "method": {"name": "r²SCAN+rVV10", "program": "our DFT code", "known_error": "In our tests on 74 crystals, none a known magnet or with a U, 83 quadrupole couplings lay typically 10% from the measured ones, but small ones can be far off, and in four salts with nearly degenerate d orbitals Fe's Mössbauer splittings were mostly 1.6 to 3 times too large."}, "notes": ["The gradients are for atoms at rest. Vzz is the tensor's principal value of largest size. A coupling is the size of eQVzz/h, for the isotope's tabulated quadrupole moment Q (Stone, IAEA, INDC(NDS)-0833, 2021). A site's number counts its element's sites in the structure's order.", "The gradient at Ni is less sure than the known error says. In our repeats of gradients over 0.3 × 10²¹ V/m² that passed our other checks, our DFT code's and VASP's sizes differed by over a quarter at 17 of 48 sites of Ni and 12 of 44 of Ir, against 4% of all others.", "The gradients are those of the magnetic state, whose order, uneven filling of the orbitals or slight distortion can give a site a gradient or an asymmetry that the structure's symmetry forbids. Where it makes a site's atoms differ, the largest is given. An NQR line leaves out the hyperfine field of that order, which would split it.", "Our tests had no ²H, and no ¹⁴N in a molecule. Where water or a CH₃, NH₃ or NH₄ group turns, a measured coupling is an average, and can be far smaller.", "The remaining notes are on the crystal's structure and ground state.", "Without a U, the gap in r²SCAN+rVV10 of a compound with moments on an open d shell can be several times too narrow.", "r²SCAN+rVV10 can choose the wrong magnetic order, or give one to a crystal that really has none."], "caution": "The crystal's structure or ground state is in some doubt; see the notes after the results.", "values": {"sites": {"N": {"Vzz_1e21_V_per_m2": -6.23, "asymmetry": 0.39, "Vzz_axis": "along b", "isotope": "14N", "quadrupole_coupling_size_MHz": 3.08, "highest_NQR_line_MHz": 2.61}, "H1": {"Vzz_1e21_V_per_m2": 2.69, "asymmetry": 0.05, "isotope": "2H", "quadrupole_coupling_size_MHz": 0.186, "highest_NQR_line_MHz": 0.141}, "H2": {"Vzz_1e21_V_per_m2": 3.39, "asymmetry": 0.1, "isotope": "2H", "quadrupole_coupling_size_MHz": 0.234, "highest_NQR_line_MHz": 0.182}, "H3": {"Vzz_1e21_V_per_m2": 3.38, "asymmetry": 0.1, "isotope": "2H", "quadrupole_coupling_size_MHz": 0.233, "highest_NQR_line_MHz": 0.181}, "H4": {"Vzz_1e21_V_per_m2": 2.72, "asymmetry": 0.06, "isotope": "2H", "quadrupole_coupling_size_MHz": 0.188, "highest_NQR_line_MHz": 0.143}, "H5": {"Vzz_1e21_V_per_m2": 2.73, "asymmetry": 0.05, "isotope": "2H", "quadrupole_coupling_size_MHz": 0.188, "highest_NQR_line_MHz": 0.144}, "H6": {"Vzz_1e21_V_per_m2": 2.66, "asymmetry": 0.05, "isotope": "2H", "quadrupole_coupling_size_MHz": 0.184, "highest_NQR_line_MHz": 0.14}, "Ni": {"Vzz_1e21_V_per_m2": -10.5, "asymmetry": 0.07, "isotope": "61Ni", "quadrupole_coupling_size_MHz": 41.0, "highest_NQR_line_MHz": 20.5}, "C1": {"Vzz_1e21_V_per_m2": 1.95, "asymmetry": 0.51}, "C2": {"Vzz_1e21_V_per_m2": 2.54, "asymmetry": 0.58}, "O1": {"Vzz_1e21_V_per_m2": 13.1, "asymmetry": 0.32, "isotope": "17O", "quadrupole_coupling_size_MHz": 8.09, "highest_NQR_line_MHz": 2.38}, "O2": {"Vzz_1e21_V_per_m2": 12.3, "asymmetry": 0.15, "isotope": "17O", "quadrupole_coupling_size_MHz": 7.62, "highest_NQR_line_MHz": 2.28}, "O3": {"Vzz_1e21_V_per_m2": 13.5, "asymmetry": 0.06, "isotope": "17O", "quadrupole_coupling_size_MHz": 8.33, "highest_NQR_line_MHz": 2.5}, "S": {"Vzz_1e21_V_per_m2": -3.25, "asymmetry": 0.67, "isotope": "33S", "quadrupole_coupling_size_MHz": 5.45, "highest_NQR_line_MHz": 2.92}}}, "structure": {"cell": {"a": 5.024, "b": 8.094, "c": 11.946, "beta": 106.5}, "sites": [["N", "4e", 0.0741, 0.2492, 0.9961], ["H", "4e", 0.0056, 0.263, 0.2752], ["H", "4e", 0.1107, 0.7019, 0.0511], ["H", "4e", 0.1153, 0.1997, 0.5772], ["H", "4e", 0.2798, 0.0555, 0.4361], ["H", "4e", 0.3261, 0.1816, 0.2669], ["H", "4e", 0.4883, 0.2281, 0.4964], ["Ni", "2a", 0, 0, 0], ["C", "4e", 0.228, 0.2418, 0.8188], ["C", "4e", 0.2845, 0.1903, 0.4415], ["O", "4e", 0.24, 0.5646, 0.3893], ["O", "4e", 0.2578, 0.5096, 0.1899], ["O", "4e", 0.3401, 0.546, 0.6467], ["S", "4e", 0.354, 0.0394, 0.8122]], "relaxed_in": "r²SCAN+rVV10", "starting_structure": "a measured one from the Crystallography Open Database"}, "ground_state": {"method": "r²SCAN+rVV10", "program": "our DFT code", "energy_above_hull_meV_per_atom": 166, "magnetic_order": "ferromagnetic", "kind_of_order_is_decided_in_this_method": false}, "notes_on_the_results": {"notes": ["By Löwdin's projections, N's p orbital along the axis of Vzz holds 1.66 electrons, and the two across it 1.28 each on average. These counts move charge from anions to cations, so they compare only between sites with like neighbours, and to about 0.03 electron. In our tests such counts followed large changes of a gradient, but not always those of about 10%.", "The remaining notes are on the crystal's structure and ground state.", "The magnetic order is undecided, since the lowest states are too close to rank with confidence."]}, "run_times": {"this_property": ["Our DFT code, r²SCAN+rVV10 single point with electric field gradients (54 atoms, 96 k-points, spin-polarised): 98 s on 16 vCPUs (AMD EPYC).", "Our DFT code, r²SCAN+rVV10 single point (54 atoms, 96 k-points, spin-polarised): 1.7 min on 16 vCPUs (AMD EPYC).", "Together these used 53 vCPU-minutes."]}}